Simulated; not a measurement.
{"formula": "Sr2PdTiO6", "space_group": "Fm-3m", "property": "effective masses", "method": {"name": "r²SCAN without spin–orbit coupling or phonons, as the bare bands' conductivity masses, averaged over each edge's carriers at 300 K", "program": "The DFT code and BoltzTraP2 26.3.1"}, "notes": ["The distance to the next band is the least at one k-point, among the states within 0.1 eV of the edge.", "The remaining notes are on the crystal's structure and ground state.", "In our tests on compounds of Rh, Ir, Pd, Pt or Au with oxygen or a halogen, the gap in r²SCAN was typically 30 to 50% narrower than HSE06's, which may itself be too wide."], "caution": "Some of these results are doubtful; see the notes after them.", "structure": {"cell": {"a": 7.827}, "sites": [["Sr", "8c", 0.25, 0.25, 0.25], ["Pd", "4a", 0, 0, 0], ["Ti", "4b", 0.5, 0.5, 0.5], ["O", "24e", 0.2525, 0, 0]], "relaxed_in": "r²SCAN", "starting_structure": "a calculated one from the Alexandria database"}, "values": {"electron_mass_mₑ": 0.38, "electron_density_of_states_mass_mₑ": 3.6, "effective_density_of_conduction_states_at_300_K_per_cm3": 1.7e+20, "conduction_bottom_at": "Γ", "distance_to_the_next_conduction_band_eV": 0.0, "hole_mass_mₑ": 2.6, "hole_density_of_states_mass_mₑ": 12, "effective_density_of_valence_states_at_300_K_per_cm3": 1.1e+21, "valence_top_at": "X", "distance_to_the_next_valence_band_eV": 0.0}, "ground_state": {"method": "r²SCAN", "program": "dft", "energy_above_hull_meV_per_atom": 9, "magnetic_order": "none"}, "notes_on_the_results": {"notes": ["The conduction band comes within 0.02 eV of its bottom at X too.", "Two bands meet at the conduction bottom, to within 5 meV.", "Two bands meet at the valence top, to within 5 meV.", "The gap of these bands, 1.10 eV, is well under HSE06's with spin–orbit coupling, 2.36, so their edges may be other states than the real ones, or have other shapes.", "The remaining notes are on the crystal's structure and ground state.", "Another structure of this formula, one built by analogy with a form of Sr₂CePdO₆, in space group P2_1/c, lies 5 meV per atom below the crystal."], "on_the_method": {"known_error": "These bands' gap is far from HSE06's, which our tests don't cover, and a light band's mass can then be off by a factor of two or more."}}, "run_times": {"this_property": ["r²SCAN single point with band energies, 3 runs (10 atoms, 4×4×4 k-mesh): from 5 s (bands at 1 k-point) to 12 s (bands at 133 k-points) on 4 vCPUs (AMD EPYC), summing to 23 s.", "r²SCAN single point with band energies, 4 runs (10 atoms, 4×4×4 k-mesh): from 6 s (bands at 242 k-points) to 13 s (bands at 320 k-points) on 16 vCPUs (AMD EPYC), summing to 36 s.", "BoltzTraP2, band interpolation and Boltzmann transport (10 atoms, 5 bands, 605 irreducible k-points): 25 s on 4 vCPUs (AMD EPYC).", "Together these used 13 vCPU-minutes."]}}